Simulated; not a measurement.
{"formula": "CsCaPuBr6", "space_group": "P-31c", "property": "magnetic ground state among collinear orders", "method": {"name": "r²SCAN+rVV10", "program": "dft", "known_error": "On compounds of Ce, Yb and the actinides in our tests, it told rightly whether a magnet has a net moment or is an antiferromagnet in 29 of 41, and gave moments to 30 of 43 that have no magnetic order."}, "notes": ["The moments are spins alone, and a site's is that within a sphere whose radius is about 0.4 of its atom's shortest bond.", "The values with spin–orbit coupling rest on a further run, with no atom moved and the spins started along c. All the others leave it out. A small change in an actinide's spin doesn't show that the coupling matters little.", "A partly filled 5f shell has several states in r²SCAN, and a calculation can end in one that is up to 0.1 eV per atom above the lowest, with another gap and another ranking of the magnetic orders.", "The moments on plutonium are the spins alone, without the orbital moment, which opposes the spin and is usually as large or larger. The real moments on plutonium, and their order, may be quite different, or they may vanish. With five 5f electrons plutonium's real moment is about 1 μB at most, and with six it is zero, so a larger spin here doesn't mean a larger real moment.", "r²SCAN puts the filled 5f levels of plutonium too high and the empty ones too low, so the real gap may be much wider than r²SCAN's, as it was by 1.5 to 2 eV in our tests of three dioxides.", "With spin–orbit coupling a gap in r²SCAN+rVV10 is usually too narrow, so it needn't be nearer the real one than the gap without."], "caution": "Some of these results are doubtful; see the notes after them.", "values": {"magnetic_order": "ferromagnetic", "kind_of_order_is_decided_in_this_method": false, "net_moment_μB_per_formula_unit": 5.0, "magnetisation_T": 0.16, "site_moments_μB": {"Pu": 4.8}, "with_spin_orbit": {"sizes_of_spin_moments_μB": {"Pu": 4.64}, "net_spin_moment_μB_per_formula_unit": 4.86}, "without_it_on_the_same_k_points": {"sizes_of_spin_moments_μB": {"Pu": 4.8}, "net_spin_moment_μB_per_formula_unit": 5.0}, "list_of_orders_from_another_structure_or_filling": [{"order": "spins opposed in 2/3 of the Pu–Pu pairs at 7.58 Å and half at 8.61 Å", "energy_meV_per_magnetic_atom": -279}, {"order": "spins opposed in 2/3 of the Pu–Pu pairs at 7.58 Å and 2/3 at 8.61 Å", "energy_meV_per_magnetic_atom": -279}, {"order": "spins opposed in 2/3 of the Pu–Pu pairs at 7.58 Å and 1/3 at 8.61 Å", "energy_meV_per_magnetic_atom": -279}, {"order": "parallel spins", "energy_meV_per_magnetic_atom": 0}]}, "structure": {"cell": {"a": 7.544, "c": 14.911}, "sites": [["Cs", "2b", 0, 0, 0], ["Ca", "2c", "1/3", "2/3", 0.25], ["Pu", "2d", "2/3", "1/3", 0.25], ["Br", "12i", 0.0007, 0.3851, 0.6376]], "relaxed_in": "r²SCAN+rVV10", "starting_structure": "a calculated one from the Alexandria database"}, "ground_state": {"method": "r²SCAN+rVV10", "program": "dft", "energy_above_hull_meV_per_atom": 47}, "notes_on_the_results": {"notes": ["By their coarse meshes of k-points, the list's energies can be several meV off.", "The magnetic order is undecided, since the lowest states are too close to rank with confidence. One of them has opposed spins and no net moment, and the values are for another.", "This is the lowest state found from eight collinear starts. The list's distances and energies, per Pu, are from rougher runs with fewer k-points, on the structure to which parallel spins first relaxed. With the two compared states relaxed and with the full k-points, the best other state (spins opposed in none of the pairs at 7.58 Å and all at 8.61 Å) lies within 0.1 meV per Pu of it. The list leaves out further states, from +0.1 up. In the list, the state at 0 is a metal.", "Parallel spins gain 291 meV per Pu on leaving the crystal's symmetry, under which the electrons share a degenerate level's orbitals equally. That comes from filling some of those orbitals rather than others, together with the distortion, and mostly from the filling if the atoms hardly move.", "Spin–orbit coupling, which the search of orders leaves out, splits an f shell's levels by itself, so the real crystal may gain nothing by distorting.", "A distortion to a lower symmetry strains the crystal by up to 0.7% and shifts atoms by up to 0.04 Å, which is averaged out in the structure that is given.", "The list is from before parallel spins gained 291 meV per Pu, so its differences hold much of that gain, and aren't couplings of the spins."]}}